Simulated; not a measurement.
{"formula": "Ba5Pt2O9", "space_group": "P321", "property": "point defect", "of": {"defect": "interstitial O"}, "method": {"name": "HSE06 supercell at one k-point, with the atoms held where r²SCAN left them after a search in PBEsol, and corrected for its size", "program": "VASP 6.6.1, with our DFT code for the band gap and the permittivities, and pydefect 0.10.1 for the correction"}, "notes": ["Charges from 0 to −2 were calculated, in a supercell of 96 atoms whose images lie 10.2 Å apart. There, at one mean-value k-point, away from Γ, VASP relaxed eleven defect structures with PBEsol, and then, with r²SCAN, the best at each charge that the defect held. A relaxation stops, often at its first step in the second functional, once it is predicted to gain under 4 meV more in the first or 8 meV in the second, and that gain is counted. One that runs out of steps may have up to 50 meV left. The size correction (after Kumagai and Oba) uses a static permittivity of 16.1 to 19.2 by axis.", "Only its likeliest places were calculated, so a lower one may have been missed. Only the nearest neighbours are listed, so longer bonds may be left out.", "In such a compound of Pt, HSE06's gap may be too wide as well as too narrow, and the levels' depths err with it.", "The remaining notes are on the crystal's structure and ground state.", "In our tests on compounds of Rh, Ir, Pd, Pt or Au with oxygen or a halogen, the gap in r²SCAN was typically 30 to 50% narrower than HSE06's, which may itself be too wide.", "With spin–orbit coupling a gap in r²SCAN is usually too narrow, so it needn't be nearer the real one than the gap without."], "caution": "Some of these results are doubtful; see the notes after them.", "values": {"host_band_gap_eV": 3.67, "stable_charges": [0, -2], "further_charges_may_be_stable": true, "transition_levels": [{"charges": "0/-2", "above_valence_band_eV": 1.56, "below_conduction_band_eV": 2.12}]}, "structure": {"cell": {"a": 10.188, "c": 8.926}, "sites": [["Ba", "1a", 0, 0, 0], ["Ba", "2d", "1/3", "2/3", 0.2466], ["Ba", "3e", 0.6339, 0, 0], ["Ba", "3f", 0.6697, 0, 0.5], ["Ba", "6g", 0.0313, 0.3347, 0.7361], ["Pt", "2c", 0, 0, 0.3458], ["Pt", "2d", "1/3", "2/3", 0.5912], ["Pt", "2d", "1/3", "2/3", 0.9001], ["O", "3f", 0.1484, 0, 0.5], ["O", "6g", 0.0069, 0.8329, 0.2215], ["O", "6g", 0.1718, 0.6497, 0.7458], ["O", "6g", 0.1754, 0.4897, 0.0251], ["O", "6g", 0.1764, 0.4938, 0.4664]], "relaxed_in": "r²SCAN", "starting_structure": "a calculated one from the Materials Project"}, "ground_state": {"method": "r²SCAN", "program": "our DFT code", "energy_above_hull_meV_per_atom": 0, "magnetic_order": "none"}, "notes_on_the_results": {"notes": ["VASP then ran HSE06 on four of the defect's structures and on the perfect cell, with the atoms held. Those are the states that were stable in r²SCAN or might become so, and the hybrid hasn't tested any other charge. The valence-band top is the perfect cell's highest level, moved by r²SCAN's step from its k-point to the true top, and the gap of 3.7 eV is HSE06's by our DFT code. These values leave out spin–orbit coupling, which narrows the ground state's gap by 0.12 eV.", "As the Fermi level rises through the gap, the defect's charge goes from 0 to −2. (0/−2) lies 1.56 eV above the valence-band top and 2.12 eV below the conduction-band bottom. It takes more than one electron at once (negative U), and there the charge −1 lies 0.13 eV higher. No positive state was found to be stable in the gap.", "Counting from the valence-band top, the study from r²SCAN's energies, in the same gap, has (0/−1) at 1.46 eV; (−1/−2) at 1.47 eV.", "At a charge of −2, it has 4 Ba at 2.35 to 2.77 Å and 2 O at 2.66 to 2.85 Å. At a charge of 0, it has 1 O at 1.49 Å.", "At a charge of 0, HSE06 leaves a force of 1.3 eV/Å, net of any in the perfect cell, on an atom, so that state might gain up to some tenths of an eV by relaxing.", "No run was made at a positive charge, since the search stops where PBEsol shows no level of the defect's own for more holes, so such a state isn't ruled out.", "The remaining notes are on the crystal's structure and ground state.", "The ground state's band edges weren't searched for again with spin–orbit coupling, so its gap with that may be too wide."], "on_the_method": {"known_error": "This sort of defect wasn't checked systematically, but donors' levels deeper than 0.1 eV were 0.3 eV from measured ones on average, and anion vacancies' 0.5 eV."}}, "run_times": {"this_property": ["Our DFT code, r²SCAN single point (48 atoms, 18 k-points): 55 s on 4 vCPUs (AMD EPYC).", "Our DFT code, HSE06 single point with band energies (48 atoms, 18 k-points, bands at 1 k-point): 6.2 min on 32 vCPUs (AMD EPYC).", "Our DFT code, r²SCAN single point with band energies (48 atoms, 36 k-points, bands at 4 k-points): 20 s on 16 vCPUs (AMD EPYC).", "Our DFT code, r²SCAN DFPT Γ-point phonons, permittivity and Born charges with their ground state (48 atoms, 3×3×3 k-mesh, further k-points of its own for the field's response): 7.3 min on 16 vCPUs (AMD EPYC).", "pydefect, finite-size charge corrections, 18 runs: 2 to 9 s each on 4 vCPUs, summing to 62 s.", "Its runs, timed or not, include those on the perfect crystal, and the semilocal search for the defect's structures."]}}